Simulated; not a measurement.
{"material": "Ga0.75Sc0.25N with Lu on 4.17% of the cation sites, stress-free", "wanted": "its permittivity, stiffness and piezoelectric constants", "series": ["Wurtzites with 2 Lu on cation sites, in a cell of 48 formula units, stress-free: the host changes", "Ga0.75Sc0.25N with 2 X on cation sites, in a cell of 48 formula units, stress-free: the element X changes", "Ga0.75Sc0.25N with n Lu on cation sites, in a cell of 48 formula units, stress-free: the number n changes"], "method": "Plane-wave PAW DFT in our DFT code, at 0 K, in a neutral periodic cell of 48 formula units, Ga34Sc12Lu2N48, with a smooth cutoff centred at 570 eV (510 in HSE06). Structures were searched with the learned potential PET-MAD, and relaxed on the forces of r²SCAN+rVV10. The cations are in one fixed quasi-random arrangement. The cell's a and c are relaxed, and it keeps its hexagonal shape. Values in r²SCAN, PBEsol, LDA and HSE06 are each relaxed again in that functional, on its own lattice. Gaps are between the last filled and the first empty level on four k-points that include Γ, after a search for lower electronic states. Optical permittivities and Born charges are by perturbation theory, on k-points that our DFT code refines. The ions' harmonic response, the stiffness and the Berry phases are by finite differences on a shifted 2×2×2 k-mesh, and in HSE06 on those four points.", "definitions": "Permittivities are relative and at fixed strain, stiffnesses are at fixed field, and piezoelectric constants are the proper ones. All are those of one domain, with no part from moving walls, hopping defects or a change of phase. Axis 3 is c, from a cation to the anion that it bonds along c, and the tensors are averaged about it. d33f = e33/C33 and e31f = e31 − e33·C13/C33 are a clamped film's, kt² = e33²/(e33² + ε₀·ε33·C33), and the sound speed is the longitudinal one at open circuit. The effective polar frequency is that at which one vibration with all the Born charges' strength would give the ions' part of the permittivity. The shifts are means along axis 3, for a field or a strain along it, and linearity is tested only there. Coordinations are Hoppe's effective ones.", "known_errors": ["Mean errors of r²SCAN+rVV10 against measurements at room temperature, with marks that were set beforehand: undoped wurtzites' stiffness, 5% on 15 values (mark 10%); undoped wurtzites' piezoelectric constants, 17% on 6 values (mark 20%); undoped wurtzites' static permittivity, 8% on 5 values (mark 15%); d33 in wurtzite alloys other than AlScN, 57% on 4 values (mark 30%), which misses; their gain in d33, 37% on 6 changes with doping (mark 50%); wurtzites' optical permittivity, 12% on 11 values (mark 10%) and 37% on 5 changes with doping (mark 50%), which misses.", "For GaN alone, the sizes were off by these amounts: static permittivity +0 to +1% (2 values); stiffness −2 to +5% (5 values); optical permittivity +1% (1 value).", "Most alloys' measured values are films' or resonators', and laboratories differ by up to about half, so that error may not all be the method's. Strained films, GaN's piezoelectric constants and hosts other than AlN, GaN and ZnO weren't checked against measurements.", "Against denser k-meshes, in three alloys, the semilocal permittivities, stiffnesses and e33 moved by 0.2% at most, and the shears' e by under 2%.", "In 8 polar cells VASP, along our DFT code's patterns of shifts, differed on average by 12.6% in the ions' part of ε33, 1.2% in e33 and 0.3% in C33.", "In 12 nitride alloys, the standard deviation between two or three quasi-random arrangements was 0 to 8% in e33, 1 to 12% in d33f and 0 to 5% in ε33."], "phases": {"wurtzite": {"static_permittivity_33": {"r²SCAN+rVV10": 12.84, "r²SCAN": 12.89, "PBEsol": 13.57, "LDA": 13.21, "HSE06": 12.45}, "static_permittivity_11": {"r²SCAN+rVV10": 10.52, "r²SCAN": 10.59, "PBEsol": 11.12, "LDA": 10.8, "HSE06": 10.18}, "optical_permittivity_33": {"r²SCAN+rVV10": 5.86, "r²SCAN": 5.85, "PBEsol": 6.39, "LDA": 6.28, "HSE06": 5.47}, "optical_permittivity_11": {"r²SCAN+rVV10": 5.73, "r²SCAN": 5.72, "PBEsol": 6.22, "LDA": 6.12, "HSE06": 5.35}, "e33_C_per_m2": {"r²SCAN+rVV10": 1.66, "r²SCAN": 1.56, "PBEsol": 1.63, "LDA": 1.74, "HSE06": 1.59}, "e31_C_per_m2": {"r²SCAN+rVV10": -0.54, "r²SCAN": -0.5, "PBEsol": -0.52, "LDA": -0.56, "HSE06": -0.51}, "e15_C_per_m2": {"r²SCAN+rVV10": -0.28, "r²SCAN": -0.25, "PBEsol": -0.27, "LDA": -0.29, "HSE06": -0.26}, "d33_pm_per_V": {"r²SCAN+rVV10": 10.9, "r²SCAN": 10.0, "PBEsol": 11.4, "LDA": 11.8, "HSE06": 10.0}, "d31_pm_per_V": {"r²SCAN+rVV10": -4.3, "r²SCAN": -4.0, "PBEsol": -4.5, "LDA": -4.7, "HSE06": -3.9}, "d15_pm_per_V": {"r²SCAN+rVV10": -3.5, "r²SCAN": -3.2, "PBEsol": -3.7, "LDA": -3.8, "HSE06": -3.1}, "d33f_pm_per_V": {"r²SCAN+rVV10": 6.68, "r²SCAN": 6.27, "PBEsol": 6.9, "LDA": 7.02, "HSE06": 6.32}, "e31f_C_per_m2": {"r²SCAN+rVV10": -1.35, "r²SCAN": -1.24, "PBEsol": -1.33, "LDA": -1.45, "HSE06": -1.26}, "thickness_coupling_kt2_percent": {"r²SCAN+rVV10": 8.9, "r²SCAN": 7.9, "PBEsol": 8.6, "LDA": 9.4, "HSE06": 8.4}, "C33_GPa": {"r²SCAN+rVV10": 249, "r²SCAN": 250, "PBEsol": 236, "LDA": 247, "HSE06": 252}, "C11_GPa": {"r²SCAN+rVV10": 290, "r²SCAN": 288, "PBEsol": 276, "LDA": 292, "HSE06": 295}, "C12_GPa": {"r²SCAN+rVV10": 142, "r²SCAN": 137, "PBEsol": 135, "LDA": 146, "HSE06": 138}, "C13_GPa": {"r²SCAN+rVV10": 122, "r²SCAN": 118, "PBEsol": 117, "LDA": 126, "HSE06": 119}, "C44_GPa": {"r²SCAN+rVV10": 78, "r²SCAN": 78, "PBEsol": 73, "LDA": 76, "HSE06": 82}, "sound_speed_along_c_km_per_s": {"r²SCAN+rVV10": 7.0, "r²SCAN": 6.99, "PBEsol": 6.8, "LDA": 6.9, "HSE06": 7.04}, "gap_eV": {"r²SCAN+rVV10": 2.82, "r²SCAN": 2.83, "PBEsol": 2.38, "LDA": 2.58, "HSE06": 3.61}, "lattice_constants_A": {"r²SCAN+rVV10": [3.291, 5.199], "r²SCAN": [3.297, 5.215], "PBEsol": [3.292, 5.202], "LDA": [3.262, 5.153], "HSE06": [3.297, 5.21]}, "what_explains_them_in_r²SCAN+rVV10": {"c_over_a": 1.58, "mean_u": 0.3852, "least_and_most_buckling_of_a_column_A": [0.43, 0.66], "volume_per_cation_site_A3": 24.38, "density_g_per_cm3": 5.581, "by_element": {"Ga": {"coordination": 4.0, "bond_A": 1.958, "bader_charge_e": 1.64, "born_charge_11_33_e": [2.7, 2.78], "shift_against_N_pm_per_MV_per_cm": 0.27, "shift_against_N_pm_per_percent_of_strain": 0.85}, "Sc": {"coordination": 4.0, "bond_A": 2.08, "bader_charge_e": 1.89, "born_charge_11_33_e": [3.04, 3.32], "shift_against_N_pm_per_MV_per_cm": 0.42, "shift_against_N_pm_per_percent_of_strain": 2.24}, "Lu": {"coordination": 4.0, "bond_A": 2.154, "bader_charge_e": 1.95, "born_charge_11_33_e": [2.87, 3.19], "shift_against_N_pm_per_MV_per_cm": 0.4, "shift_against_N_pm_per_percent_of_strain": 2.53}, "N": {"coordination": 3.9, "bond_A": 1.986, "bader_charge_e": -1.72, "born_charge_11_33_e": [-2.79, -2.93]}}, "effective_polar_frequency_11_33_per_cm": [538, 469], "ions'_part_of_the_permittivity_33": {"linear": 6.97, "between fields of ±1 MV/cm": 6.98}, "with_the_ions_clamped": {"e33_C_per_m2": -0.86, "C33_GPa": 369}, "ions'_part_of_e33_C_per_m2": {"linear": 2.53, "between strains of ±0.5%": 2.52}}}}, "changes": {"from": "GaN with Sc on 25% of the cation sites, stress-free", "the wurtzite phase's static permittivity along c": {"r²SCAN+rVV10": 0.34, "r²SCAN": 0.32, "PBEsol": 0.36, "LDA": 0.39, "HSE06": 0.32, "methods_agree_on_the_sign": "yes"}, "the wurtzite phase's e33, in C/m²": {"r²SCAN+rVV10": 0.14, "r²SCAN": 0.13, "PBEsol": 0.15, "LDA": 0.16, "HSE06": 0.14, "methods_agree_on_the_sign": "yes"}, "the wurtzite phase's d33 with its plane clamped, in pm/V": {"r²SCAN+rVV10": 1.04, "r²SCAN": 0.97, "PBEsol": 1.12, "LDA": 1.15, "HSE06": 0.99, "methods_agree_on_the_sign": "yes"}, "the wurtzite phase's thickness coupling kt², in %": {"r²SCAN+rVV10": 1.7, "r²SCAN": 1.5, "PBEsol": 1.8, "LDA": 1.9, "HSE06": 1.7, "methods_agree_on_the_sign": "yes"}, "the wurtzite phase's C33, in GPa": {"r²SCAN+rVV10": -20, "r²SCAN": -20, "PBEsol": -20, "LDA": -22, "HSE06": -21, "methods_agree_on_the_sign": "yes"}}, "r²SCAN+rVV10_structure_of_the_wurtzite_phase": {"cell_A": [[9.872, 0.0, 0.0], [0.0, 11.399, 0.0], [0.0, 0.0, 10.398]], "fractional_positions": {"Ga": "0.9990 0.0034 0.0006; 0.1636 0.2504 0.0008; 0.0007 0.1628 0.2509; 0.1641 0.4077 0.2493; 0.9957 0.9997 0.5013; 0.1559 0.2523 0.5021; 0.9970 0.1628 0.7517; 0.1645 0.4167 0.7531; 0.9994 0.4947 0.0013; 0.1618 0.9212 0.2536; 0.0000 0.5004 0.5049; 0.1603 0.7532 0.5104; 0.9962 0.6685 0.7518; 0.1633 0.9220 0.7488; 0.3323 0.1730 0.2601; 0.5015 0.4114 0.2543; 0.5081 0.2494 0.5019; 0.3332 0.4974 0.0065; 0.5007 0.7490 0.9968; 0.5052 0.9211 0.2540; 0.5082 0.7522 0.5038; 0.5006 0.9155 0.7478; 0.8349 0.2462 0.0042; 0.6661 0.1622 0.2556; 0.6716 0.9974 0.5038; 0.8340 0.2429 0.5010; 0.6722 0.1589 0.7487; 0.6654 0.5027 0.0032; 0.8337 0.7513 0.9974; 0.8329 0.9230 0.2526; 0.6701 0.5038 0.5019; 0.8335 0.7513 0.5059; 0.6705 0.6741 0.7527; 0.8389 0.9161 0.7493", "Sc": "0.1639 0.7532 0.9842; 0.3303 0.0026 0.0073; 0.5027 0.2530 0.0009; 0.3331 0.9973 0.4843; 0.3291 0.1662 0.7385; 0.5004 0.4182 0.7459; 0.3347 0.6731 0.2463; 0.3295 0.4959 0.4880; 0.3360 0.6656 0.7407; 0.6714 0.9950 0.9946; 0.8318 0.4087 0.2493; 0.6644 0.6725 0.2450", "Lu": "0.0019 0.6702 0.2475; 0.8353 0.4137 0.7457", "N": "0.9995 0.0015 0.1901; 0.1657 0.2447 0.1910; 0.9988 0.1629 0.4388; 0.1510 0.4111 0.4359; 0.0001 0.0011 0.6889; 0.1497 0.2553 0.6894; 0.9989 0.1684 0.9414; 0.1667 0.4159 0.9430; 0.0070 0.4895 0.1868; 0.1733 0.7661 0.1819; 0.9989 0.6665 0.4557; 0.1512 0.9118 0.4409; 0.0136 0.5092 0.6916; 0.1572 0.7572 0.7019; 0.9884 0.6576 0.9425; 0.1589 0.9283 0.9353; 0.3333 0.0056 0.2160; 0.5009 0.2465 0.2025; 0.3311 0.1807 0.4511; 0.5135 0.4128 0.4437; 0.3331 0.9902 0.6865; 0.5132 0.2433 0.6902; 0.3268 0.1728 0.9393; 0.5003 0.4260 0.9457; 0.3321 0.4897 0.2001; 0.4989 0.7644 0.1839; 0.3325 0.6783 0.4529; 0.5149 0.9124 0.4408; 0.3237 0.4920 0.6851; 0.5118 0.7552 0.6901; 0.3407 0.6595 0.9448; 0.4958 0.9097 0.9353; 0.6667 0.0022 0.1956; 0.8325 0.2349 0.1919; 0.6684 0.1620 0.4434; 0.8341 0.4140 0.4562; 0.6693 0.9948 0.6941; 0.8339 0.2315 0.6857; 0.6759 0.1680 0.9362; 0.8307 0.4133 0.9570; 0.6578 0.4973 0.1906; 0.8289 0.7656 0.1834; 0.6707 0.6675 0.4452; 0.8341 0.9158 0.4423; 0.6632 0.5160 0.6883; 0.8350 0.7529 0.6937; 0.6686 0.6682 0.9437; 0.8467 0.9119 0.9356"}}, "run_times": ["one phase's search with PET-MAD, and its r²SCAN+rVV10 relaxations in our DFT code, 2 runs (96 atoms): 100 to 226 s each on 8 vCPUs (AMD EPYC).", "r²SCAN+rVV10 relaxations and responses to fields and strains, for 1 phase, in our DFT code (96 atoms): 140 s on one H200.", "the phases relaxed again in r²SCAN, in our DFT code, with steps from PET-MAD (96 atoms): 92 s on 8 vCPUs (AMD EPYC).", "r²SCAN relaxations and responses to fields and strains, for 1 phase, in our DFT code (96 atoms): 94 s on one H200.", "the phases relaxed again in PBEsol, in our DFT code, with steps from PET-MAD (96 atoms): 52 s on 8 vCPUs (AMD EPYC).", "PBEsol relaxations and responses to fields and strains, for 1 phase, in our DFT code (96 atoms): 73 s on one H200.", "the phases relaxed again in LDA, in our DFT code, with steps from PET-MAD (96 atoms): 66 s on 8 vCPUs (AMD EPYC).", "LDA relaxations and responses to fields and strains, for 1 phase, in our DFT code (96 atoms): 72 s on one H200.", "HSE06 relaxations and responses to fields and strains, for 1 phase, in our DFT code (96 atoms): 223 s on one H200."]}